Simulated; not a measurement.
{"formula": "Ti3MnNi2Ga3", "space_group": "P-62m", "property": "magnetic ordering temperature, exchange couplings and magnons", "method": {"name": "r²SCAN linear response, with a classical Monte Carlo", "program": "The DFT code and UppASD 6.0.2"}, "notes": ["The spins are turned slightly, with all the electrons free to relax, and the energy is mapped on E = −Σ J e·e over pairs of unit vectors, so a positive J favours parallel spins.", "The Curie–Weiss temperature is much rougher than an ordering temperature, and can have the wrong sign where couplings compete.", "A coupling's neighbours are the number of such pairs that an atom of its first site has, on average."], "caution": "Some of these results are doubtful; see the notes after them.", "values": {"curie_temperature_K": 37, "mean_field_temperature_K": 46, "curie_weiss_temperature_K": -13, "model_keeps_the_order": true, "magnon_bandwidth_meV": 169, "spin_wave_stiffness_meV_Å2": 752, "exchange_stiffness_pJ_per_m": 1.7, "mean_spins_with_what_they_induce_μB": {"Ti": 0.18, "Mn": 0.21, "Ni": 0.19}, "chief_couplings": [{"pair": "Ti–Mn", "distance_Å": 2.41, "neighbours": 2, "spins": "opposed", "J_meV": -3.78}, {"pair": "Ti–Mn", "distance_Å": 4.76, "neighbours": 2, "spins": "opposed", "J_meV": -0.32}, {"pair": "Ti–Ni", "distance_Å": 2.57, "neighbours": 2, "spins": "parallel", "J_meV": 0.04}, {"pair": "Ti–Ni", "distance_Å": 3.88, "neighbours": 4, "spins": "parallel", "J_meV": 0.52}, {"pair": "Ti–Ni", "distance_Å": 5.34, "neighbours": 4, "spins": "parallel", "J_meV": 0.25}, {"pair": "Ti–Ti", "distance_Å": 2.9, "neighbours": 2, "spins": "parallel", "J_meV": -0.4}, {"pair": "Ti–Ti", "distance_Å": 3.33, "neighbours": 2, "spins": "parallel", "J_meV": -0.95}, {"pair": "Mn–Mn", "distance_Å": 2.9, "neighbours": 2, "spins": "parallel", "J_meV": -2.85}, {"pair": "Mn–Mn", "distance_Å": 5.81, "neighbours": 2, "spins": "parallel", "J_meV": -0.6}, {"pair": "Ni–Ni", "distance_Å": 2.9, "neighbours": 2, "spins": "parallel", "J_meV": 0.21}]}, "structure": {"cell": {"a": 7.01, "c": 2.905}, "sites": [["Ti", "3f", 0.2743, 0, 0], ["Mn", "1b", 0, 0, 0.5], ["Ni", "2c", "1/3", "2/3", 0], ["Ga", "3g", 0.6207, 0, 0.5]], "relaxed_in": "r²SCAN", "starting_structure": "a calculated one from the Alexandria database"}, "ground_state": {"method": "r²SCAN", "program": "dft", "energy_above_hull_meV_per_atom": 145, "magnetic_order": "ferrimagnetic", "kind_of_order_is_decided_in_this_method": false}, "notes_on_the_results": {"notes": ["No d or f shell in it has a moment of over 0.25 μB, so the model takes the atoms with the largest moments for its spins. Such moments needn't act as rigid spins, so its temperatures may be far off.", "In this calculation it is a metal.", "All of one atom's couplings add up to: Ti +11.1, Mn +14.8, Ni +11.6 meV. In such a sum each counts as positive where it favours this order. The model fades them out between 12 and 24 Å, and each sum is of the faded ones, though the chief couplings are given whole. Couplings that aren't listed change these sums markedly. In the model, parallel spins lie 7.3 meV per spin above this order, with the structure held.", "In the model this order is stable against every small turn, so no spiral, canting or other order lies lower.", "Moments this small change their size as they turn, which the model leaves out, so the temperatures may be wrong by a factor of two or more. Couplings that oppose this order cancel 32% of those that favour it. The Monte Carlo's figure is sensitive to errors in that share. In a ferrimagnet the Curie–Weiss temperature describes only the susceptibility far above the transition, and says little about the transition itself.", "The magnons are from linear spin-wave theory without anisotropy. Their stiffness is the geometric mean of three principal values that run from 620 to 1100 meV Å². The higher magnons would be broadened by the electrons' spin flips. The model holds these small moments at a fixed size, so its magnons may be far off.", "The response is on a k-mesh of 833 points, with a smearing of 0.1 eV.", "A metal's distant couplings converge slowly. In our test on 142 metals of up to 16 atoms, by the force theorem, a k-mesh 1.5 times as fine, with the couplings faded out by 36 Å, changed the mean-field temperature by a median 1%. It changed those stiffnesses and magnon speeds that we would give as values by a median 3%, and one in ten by over 14%, and it reversed the order's stability against small turns in 9 of the metals.", "The remaining notes are on the crystal's structure and ground state.", "The magnetic order is undecided, since the lowest states are too close to rank with confidence. DFT often gives a metal weak moments that the real one lacks, so this one's may not be real."]}, "run_times": {"this_property": ["r²SCAN single point (9 atoms, 144 k-points, spin-polarised, light settings): 17 s on 4 vCPUs (Intel Xeon).", "r²SCAN single point with exchange couplings (9 atoms, 833 k-points, spin-polarised): 26 min on 8 vCPUs (Intel Xeon).", "UppASD, classical Heisenberg Monte Carlo temperature scan with the model's ground state and spin waves (6 spins and 8,412 couplings per cell, supercells of some thousands of spins): 7.0 min on 4 vCPUs (AMD EPYC).", "Together these used 4.0 vCPU-hours."]}}